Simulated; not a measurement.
{"formula": "AgScSe2", "space_group": "P-3m1", "property": "Raman spectrum", "method": {"name": "harmonic modes at Γ, from force constants, Born charges and Raman tensors by perturbation theory in r²SCAN, with Placzek's formula for a powder's areas at 532 nm and 300 K, off resonance", "program": "The DFT code, with our own scripts for the modes, their symmetries and their areas", "known_error": "In our tests on 40 insulators, half of 110 measured Raman lines were met within 1.4%, and nine in ten within 7%; the line of largest area was the one that is measured strongest in 8 of 10 crystals (whose spectra we took from memory), and no efficiency was set against a measured one."}, "notes": ["Strongest means of largest area. Widths aren't calculated, and a narrow line may stand taller.", "The remaining notes are on the crystal's structure and ground state.", "r²SCAN puts Cu's and Ag's filled d levels too high, so such a compound's gap is typically 0.6 to 1.1 eV too narrow, and can close."], "caution": "Some of these results are doubtful; see the notes after them.", "values": {"lines_allowed_by_symmetry": 2, "strongest_line_cm-1": 177, "strongest_line_percent_of_area": 72, "strongest_line_efficiency_1e-9_per_cm_per_sr": 5000, "total_efficiency_1e-9_per_cm_per_sr": 7000, "lines": [{"frequency_cm-1": 130, "symmetry": "Eg", "area_percent_of_strongest": 39, "kinetic_energy_and_motion": "Se 100%"}, {"frequency_cm-1": 177, "symmetry": "A1g", "area_percent_of_strongest": 100, "kinetic_energy_and_motion": "Se 100%"}], "optical_modes_by_where_symmetry_allows_them": {"Raman": "A1g + Eg", "infrared": "2A2u + 2Eu"}, "mean_electronic_permittivity": 10.23}, "structure": {"cell": {"a": 3.896, "c": 6.627}, "sites": [["Ag", "1a", 0, 0, 0], ["Sc", "1b", 0, 0, 0.5], ["Se", "2d", "1/3", "2/3", 0.2683]], "relaxed_in": "r²SCAN", "starting_structure": "a calculated one from the Materials Project"}, "ground_state": {"method": "r²SCAN", "program": "dft", "energy_above_hull_meV_per_atom": 0, "magnetic_order": "none"}, "notes_on_the_results": {"notes": ["In the vibration at 177 cm⁻¹, with the largest move of an atom taken as 0.1 Å, the first-order changes of length include +0.06 Å for Sc–Se (2.72 Å long) and −0.06 Å for Ag–Se (2.87 Å long).", "With a least direct gap of only 1.51 eV in r²SCAN, the Raman strengths are rough, and in our test a gap of 1.2 eV gave ZnO the wrong strongest line. They grow fast as a gap narrows, so any error in the gap shows in them, and a laser of 2.33 eV that is near the real gap, or above it, gives other strengths, by resonance.", "A separate calculation of its harmonic spectrum, by frozen waves, found no imaginary mode at its own wavevectors."]}, "run_times": {"this_property": ["r²SCAN DFPT Γ-point phonons, permittivity and Born charges with their ground state (4 atoms, 196 k-points, 405-point k-mesh for the density and further k-points of its own for the field's response): 72 s on 4 vCPUs (AMD EPYC).", "r²SCAN DFPT Raman tensors and χ⁽²⁾ with their ground state (4 atoms, 144 k-points, 847-point k-mesh for the density and further k-points of its own for the field's response): 69 s on 16 vCPUs (AMD EPYC).", "Together these used 23 vCPU-minutes."]}}